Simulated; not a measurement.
{"series": "A vacancy of O, in a stack of amorphous SiO₂ between Pt(111) electrodes, by its depth", "what_changes": "its depth", "about": "These values are gathered from the members' own records, and the series may have further members that aren't given here. A pair of members is compared in the methods that have both. The methods disagree on it if two put it in opposite orders, each by more than any stated margin, and it's otherwise too close to tell if one is within that margin. Signs are counted likewise. A percentage is null where the mean size is within the margin. Agreement between methods doesn't show that they're right.", "quantities": [{"quantity": "the formation energy at the electrode's Fermi level, with atoms from their elements, in eV", "methods_and_checks": ["Plane-wave PAW DFT, with waves that fade out about a cutoff of 510 eV and end at 561, a shifted 2×2×1 k-mesh and 0.2 eV of Gaussian smearing, extrapolated to none. The meta-GGA r²SCAN relaxed all the atoms, and so did the screened hybrid HSE06 for a defect that was put over 3.5 Å into the oxide. The other values, with the meta-GGA LAK's and the GGA PBEsol's, are single points on r²SCAN's structures. Each functional's last run had a search for lower electronic states, and a free spin unless a note says otherwise. A hybrid gives the oxide the widest gap of these, and is the least suited to the metal. Against 10 measured barriers for electrons, in stacks with stoichiometric interfaces, HSE06 was 1.34 eV off on average (42% of their size), mostly too low. That failed our check, as it did no better between like cases than predicting no change. Against 8 measured barriers for electrons, in stacks with oxidised interfaces, HSE06 was 0.80 eV off on average (25% of their size), mostly too low. That failed our check, as it did no better between like cases than predicting no change. A defect's shift of the barrier had the measured sign in 9 of 9 cases in HSE06, as a median over sites, though 7 of those medians were under 0.1 eV. No formation energy or size of a shift was checked. The members also differ in their sites' own bonding. The cell is neutral, so any charge on the defect comes from the electrodes, whose Fermi level sets it. Every value is for this cell's 9.9 × 10¹³ defects per cm², with no correction to a lone defect. Inside the oxide that density favours smaller charges, lowers a positive defect's levels and raises a negative one's. No value has vibrations or temperature. "], "members": [{"member": "1.5 Å from the electrode's outer plane at interface 1, where O137 had two Pt and one Si", "note": "In r²SCAN the bonding also changed over 5 Å from the defect (Pt2–O132 and Pt5–O186), which is particular to this model, and the bands' shifts include that dipole. With a free spin HSE06 makes a false magnet of this electrode (0.54 μB on its average atom), so its values here have no spin. With a free spin LAK makes a false magnet of this electrode (0.50 μB on its average atom), so its values here have no spin.", "HSE06": 1.59, "LAK": 1.44, "r²SCAN": 1.77, "PBEsol": 1.82}, {"member": "3.8 Å from the electrode's outer plane at interface 1, in the amorphous SiO₂, where O82 had two Si", "note": "In r²SCAN the bonding also changed over 5 Å from the defect (Pt2–O132), which is particular to this model, and the bands' shifts include that dipole. Atoms there moved by up to 0.7 Å, so in another cell the energy could differ by half an eV or more. With a free spin HSE06 makes a false magnet of this electrode (0.54 μB on its average atom), so its values here have no spin. With a free spin LAK makes a false magnet of this electrode (0.50 μB on its average atom), so its values here have no spin.", "HSE06": 5.14, "LAK": 4.91, "r²SCAN": 5.19}, {"member": "5.8 Å from the electrode's outer plane at interface 1, in the amorphous SiO₂, where O97 had two Si", "note": "Its charge state is 0 in HSE06, LAK and r²SCAN. In r²SCAN the bonding also changed over 5 Å from the defect (Pt2–O132 and Pt5–O186), which is particular to this model, and the bands' shifts include that dipole. With a free spin HSE06 makes a false magnet of this electrode (0.54 μB on its average atom), so its values here have no spin. With a free spin LAK makes a false magnet of this electrode (0.50 μB on its average atom), so its values here have no spin.", "HSE06": 5.44, "LAK": 5.23, "r²SCAN": 5.39}, {"member": "8.5 Å from the electrode's outer plane at interface 1, in the amorphous SiO₂, where O91 had two Si", "note": "Its charge state is 0 in HSE06, LAK and r²SCAN. In r²SCAN the bonding also changed over 5 Å from the defect (Pt2–O132, Pt5–O186 and Pt69–O137), which is particular to this model, and the bands' shifts include that dipole. Atoms there moved by up to 0.8 Å, so in another cell the energy could differ by half an eV or more. With a free spin HSE06 makes a false magnet of this electrode (0.54 μB on its average atom), so its values here have no spin. With a free spin LAK makes a false magnet of this electrode (0.50 μB on its average atom), so its values here have no spin.", "HSE06": 5.37, "LAK": 5.1, "r²SCAN": 5.32}, {"member": "10.5 Å from the electrode's outer plane at interface 2, in the amorphous SiO₂, where O84 had two Si", "note": "Its charge state is 0 in HSE06, LAK and r²SCAN. With a free spin HSE06 makes a false magnet of this electrode (0.54 μB on its average atom), so its values here have no spin. With a free spin LAK makes a false magnet of this electrode (0.50 μB on its average atom), so its values here have no spin.", "HSE06": 5.7, "LAK": 5.69, "r²SCAN": 5.8}, {"member": "1.7 Å from the electrode's outer plane at interface 2, where O186 had two Pt and one Si", "note": "In r²SCAN the bonding also changed over 5 Å from the defect (Pt13–O132), which is particular to this model, and the bands' shifts include that dipole. Atoms there moved by up to 1.0 Å, so in another cell the energy could differ by half an eV or more. The barrier's shift is this form's, and not the defect's in general. In r²SCAN another form, in which no atom has left its site, is 0.66 eV higher, and at this cell's density shifts it by +0.05 eV instead of −0.20. With a free spin HSE06 makes a false magnet of this electrode (0.54 μB on its average atom), so its values here have no spin. With a free spin LAK makes a false magnet of this electrode (0.50 μB on its average atom), so its values here have no spin.", "HSE06": 2.08, "LAK": 2.14, "r²SCAN": 2.36, "PBEsol": 2.34}], "agreement": {"margin": 0.05, "all methods": {"on_each_member's_sign": {"agree": 6, "disagree": 0}, "on_each_pair's_order": {"agree": 15, "disagree": 0}}, "LAK against HSE06": {"on_each_member's_sign": {"agree": 6, "disagree": 0}, "on_each_pair's_order": {"agree": 15, "disagree": 0}, "mean_difference": -0.135, "mean_absolute_difference_as_percent_of_the_mean_size": 3.7, "mean_absolute_difference_in_changes_between_members_as_percent_of_their_mean_size": 7.7}, "r²SCAN against HSE06": {"on_each_member's_sign": {"agree": 6, "disagree": 0}, "on_each_pair's_order": {"agree": 15, "disagree": 0}, "mean_difference": 0.085, "mean_absolute_difference_as_percent_of_the_mean_size": 2.8, "mean_absolute_difference_in_changes_between_members_as_percent_of_their_mean_size": 7.7}, "PBEsol against HSE06": {"on_each_member's_sign": {"agree": 2, "disagree": 0}, "on_each_pair's_order": {"agree": 1, "disagree": 0}, "mean_difference": 0.245, "mean_absolute_difference_as_percent_of_the_mean_size": 13.4, "mean_absolute_difference_in_changes_between_members_as_percent_of_their_mean_size": 6.1}}}, {"quantity": "the shift of the electron barrier at the nearer interface, in eV", "methods_and_checks": ["Plane-wave PAW DFT, with waves that fade out about a cutoff of 510 eV and end at 561, a shifted 2×2×1 k-mesh and 0.2 eV of Gaussian smearing, extrapolated to none. The meta-GGA r²SCAN relaxed all the atoms, and so did the screened hybrid HSE06 for a defect that was put over 3.5 Å into the oxide. The other values, with the meta-GGA LAK's and the GGA PBEsol's, are single points on r²SCAN's structures. Each functional's last run had a search for lower electronic states, and a free spin unless a note says otherwise. A hybrid gives the oxide the widest gap of these, and is the least suited to the metal. Against 10 measured barriers for electrons, in stacks with stoichiometric interfaces, HSE06 was 1.34 eV off on average (42% of their size), mostly too low. That failed our check, as it did no better between like cases than predicting no change. Against 8 measured barriers for electrons, in stacks with oxidised interfaces, HSE06 was 0.80 eV off on average (25% of their size), mostly too low. That failed our check, as it did no better between like cases than predicting no change. A defect's shift of the barrier had the measured sign in 9 of 9 cases in HSE06, as a median over sites, though 7 of those medians were under 0.1 eV. No formation energy or size of a shift was checked. The members also differ in their sites' own bonding. The cell is neutral, so any charge on the defect comes from the electrodes, whose Fermi level sets it. Every value is for this cell's 9.9 × 10¹³ defects per cm², with no correction to a lone defect. Inside the oxide that density favours smaller charges, lowers a positive defect's levels and raises a negative one's. No value has vibrations or temperature. "], "members": [{"member": "1.5 Å from the electrode's outer plane at interface 1, where O137 had two Pt and one Si", "note": "In r²SCAN the bonding also changed over 5 Å from the defect (Pt2–O132 and Pt5–O186), which is particular to this model, and the bands' shifts include that dipole. With a free spin HSE06 makes a false magnet of this electrode (0.54 μB on its average atom), so its values here have no spin. With a free spin LAK makes a false magnet of this electrode (0.50 μB on its average atom), so its values here have no spin.", "HSE06": 0.07, "LAK": 0.06, "r²SCAN": 0.07, "PBEsol": 0.08}, {"member": "3.8 Å from the electrode's outer plane at interface 1, in the amorphous SiO₂, where O82 had two Si", "note": "In r²SCAN the bonding also changed over 5 Å from the defect (Pt2–O132), which is particular to this model, and the bands' shifts include that dipole. Atoms there moved by up to 0.7 Å, so in another cell the energy could differ by half an eV or more. With a free spin HSE06 makes a false magnet of this electrode (0.54 μB on its average atom), so its values here have no spin. With a free spin LAK makes a false magnet of this electrode (0.50 μB on its average atom), so its values here have no spin.", "HSE06": 0.03, "LAK": 0.02, "r²SCAN": 0.01}, {"member": "1.7 Å from the electrode's outer plane at interface 2, where O186 had two Pt and one Si", "note": "In r²SCAN the bonding also changed over 5 Å from the defect (Pt13–O132), which is particular to this model, and the bands' shifts include that dipole. Atoms there moved by up to 1.0 Å, so in another cell the energy could differ by half an eV or more. The barrier's shift is this form's, and not the defect's in general. In r²SCAN another form, in which no atom has left its site, is 0.66 eV higher, and at this cell's density shifts it by +0.05 eV instead of −0.20. With a free spin HSE06 makes a false magnet of this electrode (0.54 μB on its average atom), so its values here have no spin. With a free spin LAK makes a false magnet of this electrode (0.50 μB on its average atom), so its values here have no spin.", "HSE06": -0.2, "LAK": -0.2, "r²SCAN": -0.2}]}]}